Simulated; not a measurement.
{"formula": "Mg2CdZnO4", "space_group": "I-42m", "property": "band gap", "method": {"name": "HSE06, without phonons or spin–orbit coupling, but for the values that name the coupling", "program": "dft", "known_error": "In our tests on 31 oxides and halides of Zn, Cd, Ga, In, Ge, Sn or Sb, HSE06's gap was nearly always narrower than the measured one, by 0.55 eV on average."}, "values": {"band_gap_eV": 2.99, "gap_type": "direct", "valence_top_at": "Γ", "conduction_bottom_at": "Γ", "least_direct_gap_eV": 2.99, "band_gap_with_spin_orbit_eV": 2.98}, "structure": {"cell": {"a": 4.707, "c": 9.241}, "sites": [["Mg", "4d", 0, 0.5, 0.25], ["Cd", "2a", 0, 0, 0], ["Zn", "2b", 0, 0, 0.5], ["O", "8i", 0.2304, 0.2304, 0.3649]], "relaxed_in": "r²SCAN", "starting_structure": "a calculated one from the Alexandria database"}, "ground_state": {"method": "r²SCAN", "program": "dft", "energy_above_hull_meV_per_atom": 99, "band_gap_eV": 1.91, "magnetic_order": "none"}, "notes_on_the_results": {"notes": ["The gap with spin–orbit coupling is HSE06's, less the 0.01 eV that the coupling takes from the gap in r²SCAN on this structure."]}, "run_times": {"this_property": ["HSE06 single point with band energies (8 atoms, 5×5×5 k-mesh, bands at 1 k-point): 9 s on 16 vCPUs (AMD EPYC).", "r²SCAN+SOC single point with band energies (8 atoms, 5×5×5 k-mesh, with a search for the band edges over many further k-points): 11 s on 16 vCPUs (AMD EPYC).", "Together these used 5.3 vCPU-minutes.", "Of these, the runs added for a study of the band edges with spin–orbit coupling (methods run: r²SCAN+SOC) used 2.9 vCPU-minutes.", "A calculation may also rest on runs that weren't added for it."]}}